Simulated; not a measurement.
{"material": "amorphous SiO₂/largely crystalline HfO₂ with an oxide layer of 75% W and 25% Sr", "family": "dipole layers between amorphous silica and largely crystalline hafnia", "design": {"dopant": "W", "codopant": "Sr", "share": 25}, "added_cations_1e14_per_cm2": {"Sr": 1.81, "W": 5.44}, "method": "Learned potentials made this structure. NEP89 quenched the two films, and PET-MAD relaxed them, and then, with every mass set to 25 u, melted the middle of the stack at 5000 K, held it at 3200 K for 4.5 ps, cooled it to 1400 K in 9 ps and then to 100 K, and relaxed it. r²SCAN at 500 eV (PAW, Γ point, dipole correction) then relaxed it for up to 12 steps, towards 0.12 eV/Å. Atoms tagged 0 stayed where the potentials put them, and those tagged 2 moved as one body. The undoped stacks' and crystalline oxides' values were calculated beforehand in the DFT code, with the same PAW files. A threshold shift is the vacuum step of a blank, which is the same stack with a layer of HfO₂, less this stack's.", "check_against_measurements": "This method missed its check: for six elements, differences between mean shifts were 0.32 V off, where 0.25 was allowed and predicting no change gives 0.44. That supports a large change's direction, and not its size. The other quantities are unchecked. Measured with Sr alone, in other stacks: the most negative of five caps of unknown dose (Kirsch et al., Applied Physics Letters, 2008), whose shifts were 0.25 to 0.6 V in size (Sivasubramani et al., VLSI Symposium 2007). No measured shift was compared for W.", "limits": "There is no silicon channel, gate metal or fixed charge, and the layer was put at the interface by hand. The potentials have no explicit long-range electrostatics. PET-MAD's energies favour large dipoles more than r²SCAN's do, so it probably exaggerates differences between layers. The slab's free faces can set its gap. The melt's height is fixed by an assumed volume for each oxide, which the added thickness mostly repeats.", "note": "This is one small glass. Its step scatters from glass to glass by 0.6 to 1.2 V, depending on the layer, so only the mean of many is a prediction. A state's shares are as the DFT code divides it among the atoms, and another division would give other shares.", "zero_of_the_shifts": "The blank only adds HfO₂ to HfO₂, which should shift nothing, yet its vacuum step lies 0.26 ± 0.05 V from that of the stack with no layer, for an unknown cause. So the zero of these shifts is unsure by about that much, and those from the blank were mostly more negative than the measured ones.", "threshold_shift_of_all_cells_V": {"mean": -0.501, "standard_error": 0.077, "cells": 128, "mean_from_the_stack_with_no_layer": -0.236}, "r2SCAN": {"vacuum_step_hafnia_less_silica_eV": -0.855, "slab_gap_eV": 2.404, "highest_filled_state_shares": {"O": 0.94, "Si": 0.0, "Hf": 0.06, "Sr": 0.0, "W": 0.0}, "lowest_empty_state_shares": {"O": 0.39, "Si": 0.01, "Hf": 0.02, "Sr": 0.0, "W": 0.58}, "threshold_shift_V": -0.771, "largest_force_left_eV_per_angstrom": 0.136, "dopants": {"Sr": {"effective_coordination_number": 4.92, "oxygen_bond_angstrom": 2.514, "share_of_its_oxygens_on_Si": 0.55, "share_of_its_oxygens_on_Hf": 0.09}, "W": {"effective_coordination_number": 4.24, "oxygen_bond_angstrom": 1.813, "share_of_its_oxygens_on_Si": 0.2, "share_of_its_oxygens_on_Hf": 0.44}}, "Si_O_Si_bridges": 45, "oxygens_on_one_Si": 7, "O_O_bonds": 0}, "structure_from_the_learned_potentials": {"cell_angstrom": [10.5, 10.5, 31.0], "elements": "O Si O O O O O O O O O O O Si Si Si O O Si Si O O O O Si Si O Si Si O Si O Si O O O O Si O Si Si O O O Si O O O O O Si O O O O O O O Si O Si O Si O O Si Si Si Si O O O O Hf O O O Hf O O O Hf O O Hf O O Hf Hf O O Hf O O O O Hf O O O O Hf Hf O Hf O Hf Hf O Hf O O O Hf O O Hf O O Hf O O O Hf Hf O Hf O O O O Hf Hf O O Hf O O O O O Hf O O Sr O O O W O O O O O O O W O O W O W O O O O W Sr O O O W", "tags": "1001100011101111001100100000111001101100011111010110100111100001110011001211212221112211222111111221212222212112122211212211211122122112211122211111111111111111111111111111", "positions_angstrom": [[8.735, 8.4, 12.733], [8.002, 7.991, 6.331], [7.133, 3.147, 7.702], [7.837, 6.653, 9.816], [2.965, 6.028, 11.334], [8.863, 3.274, 5.794], [6.727, 7.056, 5.945], [1.797, 2.548, 8.781], [0.418, 7.114, 11.741], [2.66, 2.401, 15.139], [4.209, 9.778, 11.048], [3.029, 1.208, 6.867], [0.479, 9.713, 12.069], [7.265, 9.073, 12.867], [10.415, 3.901, 12.04], [3.036, 6.658, 15.011], [7.755, 9.486, 5.67], [6.931, 1.698, 5.446], [5.255, 8.861, 14.311], [3.974, 0.292, 12.29], [6.109, 5.636, 8.078], [7.339, 0.576, 7.806], [0.022, 3.811, 10.417], [2.779, 5.827, 8.683], [5.842, 5.8, 6.49], [6.678, 1.872, 8.573], [9.803, 2.257, 8.25], [6.895, 0.259, 6.247], [3.322, 9.499, 9.739], [2.179, 6.859, 13.651], [1.645, 6.219, 12.291], [10.271, 7.116, 8.462], [10.006, 3.238, 6.932], [2.432, 0.876, 12.22], [6.954, 4.627, 14.073], [5.298, 10.439, 6.249], [6.281, 4.719, 10.714], [6.637, 1.305, 11.629], [10.113, 4.796, 7.378], [2.876, 5.554, 7.083], [8.895, 7.682, 9.121], [7.008, 1.848, 10.153], [7.42, 2.139, 12.788], [7.144, 10.27, 11.768], [10.003, 8.461, 11.718], [10.154, 2.595, 12.937], [8.03, 8.326, 7.916], [5.045, 6.85, 10.01], [1.516, 6.285, 6.498], [5.068, 1.472, 12.048], [1.258, 0.334, 11.195], [4.183, 9.732, 8.415], [6.823, 9.573, 14.362], [0.881, 2.665, 6.282], [4.234, 6.1, 6.36], [9.407, 8.716, 10.244], [4.205, 9.952, 13.639], [2.002, 10.409, 9.826], [3.446, 6.636, 9.893], [3.01, 3.944, 6.89], [10.464, 6.344, 7.039], [6.355, 4.455, 5.675], [4.367, 0.51, 7.453], [1.204, 4.706, 12.578], [0.166, 1.338, 10.6], [6.388, 5.874, 9.655], [2.219, 2.569, 7.201], [7.271, 3.165, 6.09], [0.327, 2.501, 9.496], [2.702, 8.04, 9.781], [9.401, 7.14, 6.032], [5.075, 1.674, 8.355], [4.108, 9.979, 21.383], [9.149, 10.092, 25.127], [0.542, 7.203, 21.981], [10.44, 2.037, 21.8], [5.648, 8.629, 23.733], [9.189, 6.642, 21.406], [2.148, 0.852, 23.547], [2.149, 3.377, 23.735], [7.399, 0.886, 25.502], [8.152, 9.331, 19.07], [1.888, 1.48, 19.712], [9.898, 9.078, 17.79], [7.398, 7.51, 24.023], [3.897, 6.137, 25.494], [9.158, 8.575, 20.625], [2.318, 0.452, 21.436], [2.149, 10.094, 25.128], [3.9, 8.944, 25.554], [9.147, 0.846, 23.544], [4.012, 3.348, 20.093], [7.517, 2.076, 21.852], [9.784, 6.282, 19.334], [2.001, 7.17, 16.148], [7.149, 10.127, 20.655], [9.36, 0.06, 21.595], [3.899, 0.886, 25.498], [2.149, 8.627, 23.736], [6.932, 0.032, 17.764], [5.649, 6.103, 23.542], [1.942, 5.68, 21.434], [3.898, 2.262, 24.027], [9.148, 3.372, 23.738], [5.649, 4.846, 25.123], [7.396, 3.696, 25.553], [3.897, 7.513, 24.025], [1.107, 3.105, 18.635], [7.398, 8.944, 25.55], [5.729, 0.837, 21.335], [3.808, 2.058, 21.827], [0.4, 3.693, 25.553], [4.111, 4.748, 21.521], [5.65, 10.095, 25.127], [9.15, 8.623, 23.735], [0.396, 6.134, 25.503], [9.101, 3.422, 21.148], [3.99, 7.278, 21.95], [9.152, 6.096, 23.542], [3.632, 8.235, 20.211], [2.143, 6.101, 23.544], [3.899, 3.696, 25.553], [7.717, 4.987, 21.133], [0.827, 10.498, 18.646], [0.398, 7.507, 24.028], [2.03, 9.466, 19.906], [5.799, 5.912, 21.476], [5.258, 1.799, 19.71], [0.399, 8.943, 25.554], [7.398, 6.137, 25.494], [2.042, 3.993, 20.213], [2.148, 4.845, 25.126], [7.397, 2.259, 24.028], [9.87, 6.739, 16.69], [10.428, 4.855, 21.517], [0.399, 2.258, 24.027], [5.648, 3.378, 23.732], [5.342, 3.234, 15.765], [7.302, 7.304, 21.989], [0.62, 10.02, 21.968], [5.651, 0.852, 23.546], [9.149, 4.844, 25.127], [0.396, 0.884, 25.498], [9.657, 3.631, 19.161], [0.449, 1.393, 14.919], [5.621, 4.639, 19.38], [9.537, 0.434, 19.579], [8.931, 3.054, 15.224], [5.176, 10.391, 17.394], [4.426, 7.412, 14.646], [1.733, 9.545, 17.044], [9.086, 4.762, 12.528], [5.411, 7.069, 19.803], [5.133, 6.244, 17.076], [3.345, 5.079, 15.288], [0.028, 9.097, 14.986], [8.24, 3.517, 13.684], [4.492, 9.356, 18.648], [3.168, 3.551, 17.945], [3.686, 3.406, 16.14], [4.211, 1.32, 17.072], [0.526, 8.331, 16.44], [5.017, 9.36, 15.949], [5.975, 8.049, 12.838], [0.687, 1.577, 17.405], [7.765, 5.044, 17.626], [9.56, 5.35, 17.875], [5.317, 5.676, 12.633], [0.526, 4.497, 17.215], [7.38, 7.57, 18.333], [2.398, 6.737, 19.864], [6.233, 6.082, 18.353]]}, "structure_after_r2SCAN": {"cell_angstrom": [10.5, 10.5, 31.0], "elements": "O Si O O O O O O O O O O O Si Si Si O O Si Si O O O O Si Si O Si Si O Si O Si O O O O Si O Si Si O O O Si O O O O O Si O O O O O O O Si O Si O Si O O Si Si Si Si O O O O Hf O O O Hf O O O Hf O O Hf O O Hf Hf O O Hf O O O O Hf O O O O Hf Hf O Hf O Hf Hf O Hf O O O Hf O O Hf O O Hf O O O Hf Hf O Hf O O O O Hf Hf O O Hf O O O O O Hf O O Sr O O O W O O O O O O O W O O W O W O O O O W Sr O O O W", "tags": "1001100011101111001100100000111001101100011111010110100111100001110011001211212221112211222111111221212222212112122211212211211122122112211122211111111111111111111111111111", "positions_angstrom": [[8.8, 8.561, 12.833], [8.002, 7.991, 6.331], [7.133, 3.147, 7.702], [7.82, 6.664, 9.799], [2.966, 6.123, 11.318], [8.863, 3.274, 5.794], [6.727, 7.056, 5.945], [1.797, 2.548, 8.781], [0.497, 7.223, 11.966], [2.875, 3.239, 15.272], [4.145, 9.774, 11.084], [3.029, 1.208, 6.867], [0.539, 9.783, 12.044], [7.357, 9.296, 12.984], [10.431, 4.047, 11.978], [3.056, 7.202, 15.192], [7.755, 9.486, 5.67], [6.931, 1.698, 5.446], [5.33, 9.273, 14.436], [3.995, 0.43, 12.22], [6.109, 5.636, 8.078], [7.339, 0.576, 7.806], [0.078, 3.898, 10.364], [2.779, 5.827, 8.683], [5.842, 5.8, 6.49], [6.678, 1.872, 8.573], [9.803, 2.257, 8.25], [6.895, 0.259, 6.247], [3.294, 9.533, 9.735], [2.504, 6.786, 13.707], [1.741, 6.288, 12.389], [10.271, 7.116, 8.462], [10.006, 3.238, 6.932], [2.464, 1.025, 12.155], [6.985, 5.02, 13.908], [5.298, 10.439, 6.249], [6.181, 4.847, 10.781], [6.686, 1.483, 11.63], [10.113, 4.796, 7.378], [2.876, 5.554, 7.083], [8.895, 7.682, 9.121], [7.081, 1.929, 10.128], [7.315, 2.44, 12.783], [7.279, 10.497, 11.886], [10.045, 8.534, 11.784], [10.078, 2.791, 12.904], [8.03, 8.326, 7.916], [5.018, 6.954, 9.941], [1.516, 6.285, 6.498], [5.08, 1.572, 11.854], [1.28, 0.424, 11.188], [4.183, 9.732, 8.415], [6.941, 9.832, 14.479], [0.881, 2.665, 6.282], [4.234, 6.1, 6.36], [9.428, 8.654, 10.297], [4.293, 10.29, 13.655], [2.001, 10.481, 9.806], [3.42, 6.695, 9.861], [3.01, 3.944, 6.89], [10.464, 6.344, 7.039], [6.355, 4.455, 5.675], [4.367, 0.51, 7.453], [1.234, 4.78, 12.601], [0.162, 1.416, 10.621], [6.35, 5.928, 9.656], [2.219, 2.569, 7.201], [7.271, 3.165, 6.09], [0.329, 2.545, 9.49], [2.646, 8.083, 9.73], [9.401, 7.14, 6.032], [5.075, 1.674, 8.355], [4.294, 11.001, 21.608], [9.284, 11.132, 25.413], [0.678, 8.226, 22.258], [10.537, 3.065, 22.058], [5.783, 9.669, 24.02], [9.326, 7.684, 21.683], [2.284, 1.892, 23.833], [2.284, 4.417, 24.022], [7.534, 1.926, 25.789], [8.332, 10.332, 19.336], [1.95, 2.436, 20.042], [10.028, 10.077, 18.003], [7.533, 8.55, 24.31], [4.032, 7.176, 25.781], [9.308, 9.6, 20.9], [2.478, 1.441, 21.73], [2.284, 11.134, 25.415], [4.035, 9.984, 25.841], [9.282, 1.886, 23.83], [4.143, 4.364, 20.382], [7.644, 3.116, 22.15], [10.039, 7.281, 19.639], [1.915, 8.119, 15.878], [7.303, 11.192, 20.864], [9.522, 1.111, 21.869], [4.034, 1.926, 25.785], [2.284, 9.667, 24.022], [7.023, 0.769, 17.846], [5.784, 7.143, 23.828], [2.069, 6.692, 21.717], [4.033, 3.301, 24.314], [9.283, 4.412, 24.025], [5.784, 5.886, 25.41], [7.53, 4.736, 25.84], [4.032, 8.552, 24.312], [1.236, 4.032, 18.946], [7.532, 9.984, 25.836], [5.89, 1.877, 21.608], [3.932, 3.07, 22.112], [0.535, 4.733, 25.84], [4.248, 5.784, 21.797], [5.784, 11.135, 25.413], [9.285, 9.663, 24.022], [0.531, 7.174, 25.79], [9.217, 4.469, 21.445], [4.156, 8.321, 22.234], [9.287, 7.136, 23.829], [3.809, 9.232, 20.481], [2.278, 7.14, 23.831], [4.034, 4.736, 25.839], [7.831, 6.044, 21.35], [1.004, 11.41, 18.898], [0.533, 8.547, 24.315], [2.204, 10.455, 20.2], [5.926, 6.967, 21.78], [5.434, 2.876, 20.022], [0.534, 9.983, 25.841], [7.533, 7.177, 25.781], [2.158, 5.013, 20.47], [2.283, 5.884, 25.413], [7.532, 3.299, 24.315], [9.99, 7.718, 16.959], [10.549, 5.876, 21.822], [0.534, 3.298, 24.314], [5.783, 4.418, 24.019], [5.481, 4.23, 16.015], [7.438, 8.348, 22.274], [0.76, 11.044, 22.261], [5.786, 1.892, 23.833], [9.284, 5.884, 25.413], [0.531, 1.924, 25.785], [9.798, 4.628, 19.468], [0.6, 2.28, 15.154], [5.706, 5.636, 19.591], [9.73, 1.413, 19.824], [8.908, 3.526, 15.144], [5.299, 11.094, 17.422], [4.471, 7.906, 14.851], [1.917, 10.291, 17.344], [9.128, 4.989, 12.364], [5.569, 8.078, 20.077], [5.419, 7.344, 17.331], [3.281, 5.838, 16.016], [0.078, 10.212, 15.256], [8.219, 3.848, 13.57], [4.574, 10.232, 18.767], [3.314, 4.254, 18.292], [3.845, 4.086, 16.479], [4.447, 2.12, 17.15], [0.607, 9.286, 16.616], [5.079, 10.031, 16.003], [6.017, 8.359, 12.945], [0.938, 2.488, 17.652], [7.946, 5.989, 17.93], [9.728, 6.343, 18.198], [5.256, 6.067, 12.64], [0.658, 5.454, 17.522], [7.637, 8.494, 18.734], [2.563, 7.742, 20.163], [6.432, 7.06, 18.654]]}, "run_times": ["melt and quench of 2 cells with the learned potential PET-MAD, 64 runs (172 atoms): 2,326 to 5,954 s each on 4 vCPUs (AMD EPYC, Intel Xeon).", "r²SCAN relaxation, 128 runs (172 atoms): 147 to 1,812 s each on 16 vCPUs (AMD EPYC, Intel Xeon).", "HSE06 single point, 4 runs (172 atoms): 486 to 867 s each on 16 vCPUs (AMD EPYC, Intel Xeon)."]}